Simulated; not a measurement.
{"formula": "Na2Ga2GeO6", "space_group": "C2/m", "property": "point defect", "of": {"defect": "interstitial H"}, "method": {"name": "r²SCAN supercell at one k-point, searched from several starting structures in PBEsol, corrected for its size, and set against HSE06's band edges", "program": "VASP 6.6.1, with our DFT code for the band edges and the permittivity, and pydefect 0.10.1 for the correction"}, "notes": ["Charges from +1 to −1 were calculated, in a supercell of 88 atoms whose images lie 10.1 Å apart. There, at one mean-value k-point, away from Γ, VASP relaxed eleven defect structures with PBEsol, and then, with r²SCAN, the best at each charge that the defect held. A relaxation stops, often at its first step in the second functional, once it is predicted to gain under 4 meV more in the first or 8 meV in the second, and that gain is counted. One that runs out of steps may have up to 50 meV left. The size correction (after Kumagai and Oba) uses a static permittivity of 5.2 to 11.1 by axis.", "Only its likeliest places were calculated, so a lower one may have been missed. Only the nearest neighbours are listed, so longer bonds may be left out. HSE06 often makes so wide a gap too narrow, by a few tenths of an eV or, in the widest, by over 2 eV, so levels may lie further from one edge or both than is given, and one just inside the true gap may be missed. The edges' error also passes into the formation energies of charged states, and of those with a shallow or localised carrier.", "The remaining notes are on the crystal's structure and ground state.", "The gap in r²SCAN is typically 20 to 30% too narrow, by our tests."], "caution": "Some of these results are doubtful; see the notes after them.", "structure": {"cell": {"a": 5.074, "b": 8.725, "c": 5.719, "beta": 107.57}, "sites": [["Na", "4g", 0, 0.1696, 0], ["Ga", "4h", 0, 0.3344, 0.5], ["Ge", "2c", 0, 0, 0.5], ["O", "4i", 0.254, 0, 0.3145], ["O", "8j", 0.222, 0.1626, 0.6887]], "relaxed_in": "r²SCAN", "starting_structure": "a calculated one from the Alexandria database"}, "values": {"host_band_gap_eV": 5.15, "stable_charges": [1, 0], "further_charges_may_be_stable": true, "transition_levels": [{"charges": "+1/0", "above_valence_band_eV": null, "below_conduction_band_eV": null}], "formation_energy_with_fermi_level_at_valence_band_top_eV": {"+1": -2.07, "0": null, "-1": 7.72}, "formation_energy_with_fermi_level_in_mid_gap_eV": 0.5, "growth_for_these_energies": {"favours_the_defect": "most", "chemical_potentials_from_elements_at_0_K_eV": {"H": -0.71}, "in_equilibrium_with": ["H₂ gas at 1000 K and 1 bar"]}, "unpaired_electrons": {"+1": 0, "0": 1}}, "ground_state": {"method": "r²SCAN", "program": "our DFT code", "energy_above_hull_meV_per_atom": 12, "magnetic_order": "none"}, "notes_on_the_results": {"notes": ["Aligned by the mean electrostatic potential, HSE06's valence-band top lies 0.80 eV below r²SCAN's, and its conduction-band bottom 0.28 eV above r²SCAN's, whose gap is 4.07 eV with the supercell's settings. Unless it is said below, a deep level stays put while those edges move, so its depth changes by that edge's shift.", "It isn't known whether the defect can turn negative.", "At a charge of +1, it has 1 O at 0.98 Å. At a charge of 0 the defect has the localised electron. 37% of its orbital is on one Ge, with 51% in all on five O nearby. The Ge's 6 bonds to O, of 1.87 to 2.08 Å, lengthen by between 0.02 and 0.39 Å.", "At a charge of −1 it or the atoms near it can rearrange, but the best such structure that was found misses being stable by 0.00 eV where it comes nearest: it has 1 Ga at 1.61 Å and 2 Na at 2.01 Å.", "The following capture's numbers are only for information, and aren't settled, since the energy of one of its two charges isn't. At a charge of 0 the defect can capture a hole from the valence-band top, which frees 4.64 eV. The atoms then move, by 2.2 amu^½ Å in mass-weighted distance, and give 1.87 eV to phonons, so the emission peaks at 2.77 eV. Of that relaxation, 0.40 eV is the correction for the cell's size, mostly for the ions' polarisation beyond it. The motion and its forces are only those within the cell. By the forces that set off that motion, the phonons' mean energy is 62 meV, and so the Huang–Rhys factor is 30. That makes the band 0.80 eV wide at half its height in the cold, and 0.88 eV at 300 K. The two states' parabolas cross 1.0 eV up, which is the classical barrier to capture without light. Any error in HSE06's gap passes into these energies.", "At a charge of 0 the electron is loosely trapped. In our tests such ones came out up to 1.1 eV deeper than in HSE06, so that charge's energy and levels aren't settled.", "These numbers aren't settled, and are only for information. With the Fermi level at the valence-band top, the formation energy came out at 2.57 eV at a charge of 0. A localised carrier's energy is from an orbital of the distorted cell without it, and moves with its band edge from r²SCAN to HSE06. Counted from the valence-band top, the runs put the level (+1/0) at 4.64 eV.", "H₂ is taken as no richer than at 1000 K and 1 bar, and all else is at 0 K. Steam and hydrogen's other gaseous compounds are counted only as solids at 0 K, so in a crystal that hydrogen reduces easily the true formation energy is higher. With the Fermi level less than 2.07 eV above the valence-band top its energy is below zero, so it would form until it had pushed the Fermi level back."], "on_the_method": {"known_error": "This sort of defect wasn't checked systematically, but donors' levels deeper than 0.1 eV were 0.4 eV from measured ones on average, and anion vacancies' 0.6 eV; formation energies were 0.5 eV off for Schottky and Frenkel pairs, nearly all in halides, and a like calculation of neutral oxygen vacancies was 0.8 eV off."}}, "run_times": {"this_property": ["Our DFT code, r²SCAN single point (11 atoms, 84 k-points): 10 s on 4 vCPUs (Intel Xeon).", "Our DFT code, HSE06 single point with band energies (11 atoms, 45 k-points, bands at 3 k-points): 18 s on 16 vCPUs (AMD EPYC).", "Our DFT code, r²SCAN single point with band energies (11 atoms, 180 k-points, bands at 4 k-points): 20 s on 4 vCPUs (Intel Xeon).", "Our DFT code, r²SCAN DFPT Γ-point phonons, permittivity and Born charges with their ground state (11 atoms, 84 k-points, further k-points of its own for the field's response): 32 s on 16 vCPUs (Intel Xeon).", "pydefect, finite-size charge corrections, 15 runs: 2 to 4 s each on 4 vCPUs (Intel Xeon), summing to 37 s.", "Its runs, timed or not, include those on the perfect crystal, and any on an element, but not those behind its hull of competing phases."]}}